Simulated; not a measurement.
{"formula": "LaFeP", "space_group": "P4/nmm", "property": "relaxed structure and formation energy", "method": {"name": "r²SCAN+rVV10", "program": "dft", "known_error": "On layered crystals in our tests, it missed measured formation enthalpies by 0.08 eV per atom and volumes by 1.9% on average. Its competing phases and elements may have used any of our builds. Put on one zero, their energies agreed within 0.13 meV per atom in nine of ten, but about one magnetic run in fifty ended in another state."}, "notes": ["A learned potential took the relaxation's first steps, and DFT finished it. No distortion of lower symmetry was looked for, except any that an order of spins or orbitals brings, so the crystal may be unstable against one.", "The hull is built from a list of measured and predicted phases of these elements, in the same method. Most of those were relaxed by a learned potential and then loosely by DFT, which in a few left the potential's cell as it was.", "In our tests the cohesive energies of 22 transition metals missed by 0.4 eV per atom on average, and a compound carries its elements' errors in proportion.", "The states at the Fermi level are averaged over about 0.1 eV.", "Our list of phases has no other structure of this formula, so none was compared.", "r²SCAN puts the magnetic metals Cr, Fe and Co too low in energy beside many of their compounds, so one that has been made can seem unstable, most of all where that element is among its competing phases. In our tests, the formation energies of CoSb, Co₂P, Zr₂Co, HfCo₂, FeGe, FeSi and Cr₃Si lay about 0.1 to 0.2 eV per atom above measured ones, but those of Pt's alloys with Cr or Fe (CrPt₃, FePt, FePt₃ and Fe₃Pt) lay about as far below.", "In square sheets of Fe in tetrahedra, r²SCAN gives moments that are too large, and often a gap. Real crystals with such sheets are mostly metals, with smaller moments or, as in FeSe and LiFeAs, no magnetic order."], "caution": "Some of these results are doubtful; see the notes after them.", "values": {"formation_energy_eV_per_atom": -0.894, "energy_above_hull_meV_per_atom": 318, "cohesive_energy_eV_per_atom": 5.13, "band_gap_eV": 0.0, "states_at_fermi_level_per_eV_per_atom": 0.23, "unenhanced_sommerfeld_coefficient_mJ_per_K2_per_mol_of_atoms": 0.55, "density_g_per_cm3": 6.12, "volume_Å3_per_atom": 20.42, "magnetic_order": "antiferromagnetic", "kind_of_order_is_decided_in_this_method": true, "net_moment_μB_per_formula_unit": 0.0, "dimensions_of_bonding": 2, "is_polar": false, "nearest_neighbours_Å": {"Fe–P": 2.22, "La–P": 3.0}, "neighbours": {"La": "4 P at 3.00 Å, 4 Fe at 3.10 Å and 4 La at 3.83 Å [1 more P at 3.56 Å]", "Fe": "4 P at 2.22 Å, 4 Fe at 2.71 Å and 4 La at 3.10 Å [FeP₄ tetrahedron, angles 105 to 119°]", "P": "4 Fe at 2.22 Å and 4 La at 3.00 Å"}, "lowest_mixture_of_other_formulas": [{"formula": "LaP", "space_group": "Fm-3m", "share_of_atoms": 0.667, "formation_energy_eV_per_atom": -1.819, "structure_is_from": "the Materials Project"}, {"formula": "Fe", "share_of_atoms": 0.333}], "energy_above_that_mixture_meV_per_atom": 318}, "structure": {"origin_choice": 2, "cell": {"a": 3.827, "c": 8.367}, "sites": [["La", "2c", 0.25, 0.25, 0.2908], ["Fe", "2a", 0.75, 0.25, 0], ["P", "2c", 0.25, 0.25, 0.8648]], "relaxed_in": "r²SCAN+rVV10", "before_relaxation": {"source": "a calculated one from the Alexandria database", "space_group": "P4/nmm", "origin_choice": 2, "cell": {"a": 3.831, "c": 8.38}, "sites": [["La", "2c", 0.25, 0.25, 0.2915], ["Fe", "2a", 0.75, 0.25, 0], ["P", "2c", 0.25, 0.25, 0.863]]}}, "notes_on_the_results": {"notes": ["Through its 4 P, La shares edges with 4 La and 4 Fe, and corners with 4 La (La–P–La 129°) and 8 Fe. Through its 4 P, Fe shares edges with 4 La and 4 Fe, and corners with 8 La and 4 Fe (Fe–P–Fe 119°).", "The strongest bonds, judged by their lengths, form layers, and the shortest contact between those is La–La at 4.42 Å.", "The formation energy is relative to double hcp La, ferromagnetic bcc Fe and black P (measured enthalpies usually start from red P or else from white P, which lies higher).", "DFT often gives a metal weak moments that the real one lacks, so this one's may not be real.", "It has no gap, as the valence and conduction bands overlap, by at least 0.25 eV."]}, "run_times": {"relaxation_and_ground_state": ["The learned potential PET-OMat, first guess at the structure, which DFT may not use (6 atoms): 7 s on 4 vCPUs (Intel Xeon).", "r²SCAN+rVV10 single point, 15 runs: from 6 s (6 atoms, 294 k-points, light settings) to 45 s (6 atoms, 648 k-points, spin-polarised) on 4 vCPUs (AMD EPYC), summing to 4.5 min.", "r²SCAN+rVV10 single point, 11 runs (spin-polarised, light settings): from 8 s (12 atoms, 147 k-points) to 25 s (24 atoms, 128 k-points) on 16 vCPUs (AMD EPYC), summing to 2.4 min.", "r²SCAN+rVV10 relaxation (6 atoms, 294 k-points, 6 steps): 17 s on 4 vCPUs (AMD EPYC).", "r²SCAN+rVV10 relaxation, 4 runs (6 atoms, spin-polarised): from 14 s (384 k-points, 4 steps) to 22 s (294 k-points, 7 steps) on 16 vCPUs (AMD EPYC), summing to 77 s.", "r²SCAN+rVV10 single point with band energies, 3 runs (6 atoms, 648 k-points, spin-polarised): from 15 s (bands at 39 k-points) to 31 s (bands at 542 k-points) on 16 vCPUs (AMD EPYC), summing to 65 s.", "Together these used 96 vCPU-minutes."]}}